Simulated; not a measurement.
{"formula": "Sc2Co3Ga4", "space_group": "Fmmm", "property": "magnetic ground state among collinear orders", "method": {"name": "r²SCAN", "program": "dft", "known_error": "On metals of V to Ni other than oxides and halides in our tests, it told rightly whether a magnet has a net moment or is an antiferromagnet in 82 of 96, made strong magnets' net moments 14% too large on average, and gave moments to 13 of 22 that have no magnetic order. Its competing phases and elements may have used any of our builds. Put on one zero, their energies agreed within 0.13 meV per atom in nine of ten, but about one magnetic run in fifty ended in another state."}, "notes": ["The moments are spins alone, and a site's is that within a sphere whose radius is about 0.4 of its atom's shortest bond.", "A label such as Co1 counts that element's sites, in the structure's order.", "r²SCAN puts the magnetic metals Cr, Fe and Co too low in energy beside many of their compounds, so one that has been made can seem unstable, most of all where that element is among its competing phases.", "Plain r²SCAN's moments in the antiferromagnetic metals that we tested were about right where the measured ones are large, but 1 to 2 μB too high where those are about 2 μB or less. Plain r²SCAN also gives moments, small or large, to many metals that have no magnetic order."], "caution": "Some of these results are doubtful; see the notes after them.", "structure": {"cell": {"a": 5.076, "b": 8.535, "c": 12.407}, "sites": [["Sc", "8i", 0, 0, 0.3789], ["Co", "4a", 0, 0, 0], ["Co", "8e", 0.25, 0.25, 0], ["Ga", "16m", 0, 0.1635, 0.1677]], "relaxed_in": "r²SCAN", "starting_structure": "a calculated one from the Alexandria database"}, "values": {"magnetic_order": "antiferromagnetic", "kind_of_order_is_decided_in_this_method": true, "net_moment_μB_per_formula_unit": 0.0, "site_moments_μB": {"Sc": [0.2, -0.2], "Co1": [1.68, -1.68], "Co2": [1.47, -1.47]}, "list_of_orders": [{"order": "the ground state's order (spins opposed in none of the Co1–Co2 pairs at 2.49 Å, none of the Co2–Co2 pairs at 2.54 Å and all at 6.18 Å)", "energy_meV_per_magnetic_atom": -21}, {"order": "parallel spins", "energy_meV_per_magnetic_atom": 0}, {"order": "spins opposed in 1/4 of the Co1–Co2 pairs at 2.49 Å, half of the Co2–Co2 pairs at 2.54 Å and half at 6.18 Å (0.6 to 1.6 μB on Co)", "energy_meV_per_magnetic_atom": 38}, {"order": "spins opposed in all of the Co1–Co2 pairs at 2.49 Å, none of the Co2–Co2 pairs at 2.54 Å and none at 6.18 Å (1.2 μB on Co)", "energy_meV_per_magnetic_atom": 103}]}, "ground_state": {"method": "r²SCAN", "program": "dft", "energy_above_hull_meV_per_atom": 78}, "notes_on_the_results": {"notes": ["By their coarse meshes of k-points, the list's energies can be several meV off.", "Spins are parallel out to 5.08 Å, and opposed in all of the Co2–Co2 pairs at 6.20 Å and in none of the Co1–Co2 pairs at 6.53 Å. The spins form alternating (001) layers, 6.2 Å apart.", "This is the lowest state found from 12 collinear starts. The list's distances and energies, per Co, are from rougher runs with fewer k-points, on the structure relaxed from parallel spins. With the two compared states relaxed and with the full k-points, this state lies 36 meV per Co below parallel spins. The list leaves out further states, from +58 up."]}}